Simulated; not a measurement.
{"formula": "C8H19AlCl2N2", "space_group": "P2_1", "property": "orbital make-up of the electronic states", "method": {"name": "r²SCAN+rVV10, with Löwdin's projections of the states", "program": "our DFT code", "known_error": "In our tests on 61 crystals, our DFT code and VASP agreed within 0.05 eV on a centre and 1 point on a share nine times in ten, but another choice of orbitals often changes a share by 10 to 60% of itself, and typically moves a centre by 0.1 eV, or by 0.3 for an early metal's d and 0.7 for a metal's p."}, "notes": ["Our DFT code projects the states on free atoms' orbitals, made orthogonal by Löwdin's method, and our own script averages over energy, so counts and shares are approximate.", "A shell's centre is the mean energy of the middle 80% of its filled states, over all its element's atoms, and its marks are the means around their 10% and 90% points. Its count includes its share of the bonds, so a formally empty shell has one too.", "What a shell has below the lowest energy that is counted, as in the 2s bands of N, O and F, is left out, so its count can be short.", "Energies are from the valence-band top, and states are counted down to −12 eV. A shell may have gaps between its marks, so its centre is a mean and needn't be a level. Weight in a distant band can pull a mark far out, and the centre too.", "The shares of the highest filled and the lowest empty state are means over any states that are degenerate with them. Those within 0.3 eV can differ, since a flatter band nearby can outweigh that state.", "The remaining notes are on the crystal's structure and ground state.", "In a crystal of molecules, the gap in r²SCAN+rVV10 was typically 35 to 45% narrower than by G₀W₀ in our tests."], "caution": "Some of these results are doubtful; see the notes after them.", "structure": {"cell": {"a": 7.052, "b": 9.007, "c": 9.906, "beta": 108.39}, "sites": [["N", "2a", 0.0734, 0, 0.275], ["N", "2a", 0.2115, 0.3309, 0.9061], ["H", "2a", 0.0824, 0.2409, 0.4613], ["H", "2a", 0.0966, 0.9803, 0.5593], ["H", "2a", 0.15, 0.6626, 0.736], ["H", "2a", 0.1808, 0.4967, 0.6509], ["H", "2a", 0.192, 0.2819, 0.328], ["H", "2a", 0.2134, 0.2547, 0.7044], ["H", "2a", 0.2381, 0.5549, 0.9653], ["H", "2a", 0.2417, 0.1145, 0.8345], ["H", "2a", 0.2481, 0.1802, 0.0747], ["H", "2a", 0.2594, 0.3705, 0.1238], ["H", "2a", 0.2565, 0.8469, 0.5193], ["H", "2a", 0.3447, 0.2589, 0.5068], ["H", "2a", 0.359, 1.0029, 0.6266], ["H", "2a", 0.4236, 0.4923, 0.8914], ["H", "2a", 0.4455, 0.2361, 0.8434], ["H", "2a", 0.4654, 0.2877, 0.084], ["H", "2a", 0.4407, 0.0992, 0.2845], ["H", "2a", 0.4466, 0.9124, 0.3425], ["H", "2a", 0.4427, 0.5532, 0.5344], ["Al", "2a", 0.0825, 0.8439, 0.1642], ["C", "2a", 0.1305, 0.5418, 0.7374], ["C", "2a", 0.2111, 0.2185, 0.4254], ["C", "2a", 0.2361, 0.9654, 0.5346], ["C", "2a", 0.2329, 0.0526, 0.4003], ["C", "2a", 0.2648, 0.4875, 0.8814], ["C", "2a", 0.2831, 0.2272, 0.8161], ["C", "2a", 0.3026, 0.2896, 0.0574], ["C", "2a", 0.431, 0.0282, 0.3713], ["Cl", "2a", 0.1802, 0.8734, 0.9808], ["Cl", "2a", 0.2077, 0.6371, 0.2604]], "relaxed_in": "r²SCAN+rVV10", "starting_structure": "a measured one from the Crystallography Open Database"}, "values": {"filled_shells": {"N 2p": {"electrons_per_atom": 3.6, "centre_eV": -4.62, "lower_mark_eV": -8.9, "upper_mark_eV": -0.1}, "H 1s": {"electrons_per_atom": 0.6, "centre_eV": -5.39, "lower_mark_eV": -8.9, "upper_mark_eV": -3.3}, "Al 3p": {"electrons_per_atom": 0.9, "centre_eV": -4.02, "lower_mark_eV": -7.4, "upper_mark_eV": -1.7}, "C 2p": {"electrons_per_atom": 3.0, "centre_eV": -5.4, "lower_mark_eV": -8.2, "upper_mark_eV": -3.2}, "Cl 3p": {"electrons_per_atom": 5.5, "centre_eV": -3.35, "lower_mark_eV": -5.1, "upper_mark_eV": -2.5}}, "shares_within_0.3_eV_of_the_valence_band_top_percent": {"N 2p": 68, "H 1s": 11, "C 2p": 10, "Al 3p": 4, "Cl 3p": 3, "the rest": 4}, "shares_within_0.3_eV_of_the_conduction_band_bottom_percent": {"H 1s": 29, "Al 3p": 8, "C 2p": 8, "Cl 3p": 4, "N 2p": 1, "the rest": 49}, "shares_of_the_highest_filled_state_percent": {"N 2p": 68, "C 2p": 11, "H 1s": 11, "Al 3p": 3, "Cl 3p": 3, "the rest": 4}, "shares_of_the_lowest_empty_state_percent": {"H 1s": 33, "C 2p": 7, "Al 3p": 7, "Cl 3p": 3, "N 2p": 1, "the rest": 49}}, "ground_state": {"method": "r²SCAN+rVV10", "program": "our DFT code", "energy_above_hull_meV_per_atom": 115, "magnetic_order": "none"}, "notes_on_the_results": {"notes": ["The rest of the states lies in shells that aren't named, such as most elements' outer s, or in no orbital, as between the atoms. At the conduction-band bottom it is so large that the named shells are a poor description."]}, "run_times": {"this_property": ["Our DFT code, r²SCAN+rVV10 single point with density of states (64 atoms, 36 k-points, 324-point k-mesh for the density of states): 2.8 min on 16 vCPUs (AMD EPYC)."]}}